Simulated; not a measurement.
{"formula": "Zn2Fe3VO8", "space_group": "C2/m", "property": "lattice thermal conductivity", "of": {"temperature_K": 600}, "method": {"name": "the phonons' Boltzmann equation with three-phonon, four-phonon and isotope scattering but none by spins, and wave-like tunnelling between branches, on forces from r²SCAN+U", "program": "The DFT code, phono3py 4.13 and FourPhonon 1.3, with our own scripts for the force constants", "known_error": "Our test against measurement left out runs that failed such a check."}, "notes": ["The crystal is taken as perfectly ordered, and any mixing of its elements on one kind of site, as in a solid solution, would usually lower the conductivity, and greatly if their masses differ widely.", "An element's sites are numbered in the order in which the structure lists them.", "Wavevectors q are in the reciprocal axes of the conventional cell.", "The remaining notes are on the crystal's structure and ground state.", "In our tests on oxides, the gap in r²SCAN with a U missed measured ones by 0.5 eV on average, and was about as often too wide as too narrow.", "r²SCAN+U can choose the wrong magnetic order, or give one to a crystal that really has none.", "With a U, an order of the d orbitals can distort a crystal far more than it really does."], "caution": "Some of these results are doubtful; see the notes after them.", "structure": {"cell": {"a": 10.323, "b": 5.95, "c": 5.955, "beta": 124.81}, "sites": [["Zn", "4i", 0.3736, 0, 0.1227], ["Fe", "2a", 0, 0, 0], ["Fe", "4f", 0.25, 0.25, 0.5], ["V", "2c", 0, 0, 0.5], ["O", "4i", 0.238, 0, 0.2571], ["O", "4i", 0.2421, 0, 0.7215], ["O", "8j", 0.0087, 0.2288, 0.2628]], "relaxed_in": "r²SCAN+U (U = 2.5 eV on Fe and 1 eV on V)", "starting_structure": "a guess, made by putting other elements into another crystal's structure, and relaxing or resizing it with learned potentials"}, "values": {"conductivity_W_per_m_K": null}, "ground_state": {"method": "r²SCAN+U", "program": "dft", "energy_above_hull_meV_per_atom": 0, "magnetic_order": "antiferromagnetic", "kind_of_order_is_decided_in_this_method": false}, "notes_on_the_results": {"notes": ["The conductivity isn't settled, since the fitted force constants miss the cubic forces by 26.4%, where the limit is 25%. That is a failure of the fit, which in a magnet or a metal can come of the electrons changing their state as the atoms move.", "The solution itself came to 6.34 W/(m K), as a mean over directions. That and the figures below may be far off, and count as no values. The force constants were fitted to the forces in 50 randomly displaced supercells, with Born charges found by perturbation theory with PBEsol+U, on the crystal as relaxed in that, with a U of 3.5 eV on Fe and 2.4 eV on V.", "By direction, the solution came to 6.30 W/(m K) along a, 5.94 along b and 6.55 along c, and its principal values are 5.94, 6.29 and 6.80. The lowest lies along b.", "The forces are those of the antiferromagnetic state that was calculated, at 0 K. Its spins or orbitals then have less symmetry than the crystal, so the fit averages the force constants over their domains, and misses the harmonic forces by 1.4%. Heat that the spins carry is left out, and so is their scattering of phonons. That scattering would lower the lattice's part, above all where the spins are disordered. In our test at 300 K, MnF₂, MnO and MnTe, and NiO and Fe₂O₃ with a U, came out at 0.7 to 1.4 times their measured conductivities, but Cr₂O₃ at 3.4 times.", "The heat capacity is 3.61 MJ/(m³ K). In displacements as large as classical thermal motion's, the cubic forces are 25% of the harmonic ones. The strongest bonds set that figure, which says little of a loosely held atom. Over all the modes, most of which carry little heat, the phonons' widths are on average 4.9% of their frequencies. Four-phonon collisions make 9% of the scattering of those that carry the heat.", "Half of the heat is carried by phonons below 69 cm⁻¹, and nine tenths below 191, in a spectrum that reaches 666. Half is carried by free paths of over 46 nm, in modes that hold 0.42% of the heat capacity. Half is carried by phonons that are faster than 3.6 km/s, and half by those that live longer than 10 ps. These medians follow whichever modes still carry the heat, so more scattering can raise them.", "By frequency, in steps of 50 cm⁻¹ from zero, the shares of the heat are 26, 50, 12, 4, 4 and 2%, with 4% above 300. By branch, counted from the lowest at each wavevector, the first 6 carry 25, 34, 27, 1, 1 and 1%, and the other 36 together 13%.", "These are the 8 modes with the largest shares of the heat on this mesh of 490 wavevectors, each with its number of equivalent wavevectors, its frequency, speed and lifetime, and their joint share: branch 2 at q = (1/5, 0, 0), ×2, 32 cm⁻¹, 3.9 km/s, 71 ps, 3.8%; branch 3 at q = (0, 1/7, 0), ×2, 58 cm⁻¹, 7.1 km/s, 20 ps, 3.8%; branch 3 at q = (1/5, 0, −1/7), ×2, 62 cm⁻¹, 7.2 km/s, 17 ps, 3.3%; branch 3 at q = (1/5, 1/7, 0), ×4, 82 cm⁻¹, 7.0 km/s, 10 ps, 3.1%; branch 3 at q = (1/5, 0, 0), ×2, 53 cm⁻¹, 6.7 km/s, 20 ps, 3.0%; branch 1 at q = (1/5, 0, 0), ×2, 31 cm⁻¹, 3.8 km/s, 58 ps, 3.0%; branch 3 at q = (0, 0, 1/7), ×2, 75 cm⁻¹, 7.3 km/s, 15 ps, 2.8%; branch 2 at q = (1/5, 0, −1/7), ×2, 33 cm⁻¹, 4.0 km/s, 40 ps, 2.4%. The modes nearest Γ also stand for the longer waves that the mesh misses, so their shares, and those of the lowest frequencies, depend on the mesh.", "It would be 9% higher without four-phonon scattering, the same with one isotope of each element, and the same by relaxation times. Tunnelling between modes gives 11% of it, or 0.69 W/(m K), which is left out of the shares of the heat above. Our own correction for the longest sound waves, which phono3py's mesh samples poorly, gives 17% of the conductivity. In grains of 100 nm, whose walls scatter every phonon, it is 4.30 W/(m K), or 68% as much. That includes 0.69 W/(m K) of tunnelling, which was calculated again with the walls' scattering added to the modes' widths. Of the heat in those grains, tunnelling aside, half is carried below 84 cm⁻¹ and nine tenths below 231, and the lowest three branches carry 77%. With tunnelling, the conductivity within such a grain is 4.21 W/(m K) along a, 4.19 along b and 4.53 along c. Tunnelling isn't calculated again for the mean values without four-phonon scattering and with one isotope of each element, but is held at 0.69 W/(m K).", "By the fitted force constants, the lowest optical mode at Γ is 126 cm⁻¹, with 92% of its kinetic energy on Fe (57% on Fe2 and 35% on Fe1); and the lowest mode of the waves that double the cell, at q = (1, 0, 1/2), is 91 cm⁻¹, moving the atoms mostly along b, with 59% of its kinetic energy on Fe (40% on Fe2 and 20% on Fe1), 22% on O and 19% on Zn. A mode can be low because its atoms are heavy, so these shares needn't show which atom is held most loosely.", "At 600 K its phonons are strongly damped. Heat then also shifts their frequencies, which is left out, and can change the value by a third or more.", "A separate calculation of its harmonic spectrum, by frozen waves, found no imaginary mode at its own wavevectors.", "The remaining notes are on the crystal's structure and ground state.", "The crystal's structure is within 0.1 Å of space group R-3m.", "The crystal's relaxation began in space group R-3m with 14 atoms in the primitive cell, and didn't keep that symmetry.", "The magnetic order is undecided, since the lowest states are too close to rank with confidence.", "The gap depends on the order: in r²SCAN+U and on the same k-points, another state, with a net moment of 13.0 μB per formula unit, has a gap that is 0.40 eV narrower."]}, "run_times": {"this_property": ["Drawing of randomly displaced supercells: 2 s on 4 vCPUs (Intel Xeon).", "r²SCAN+U single point, 54 runs (spin-polarised): from 98 s (112 atoms, 6 k-points) to 18 min (140 atoms, 2×2×2 k-mesh) on 16 vCPUs (AMD EPYC), summing to 4.7 h.", "PBEsol+U single point, 2 runs (28 atoms, 32 k-points, spin-polarised): 23 to 25 s each on 4 vCPUs (AMD EPYC).", "PBEsol+U single point, 2 runs (28 atoms, spin-polarised): 21 s (147 k-points) and 37 s (192 k-points) on 16 vCPUs (AMD EPYC).", "PBEsol+U search for the lowest filling of the orbitals (28 atoms, 15 k-points, spin-polarised, light settings): 2.3 min on 4 vCPUs (AMD EPYC).", "PBEsol+U relaxation (28 atoms, 64 k-points, spin-polarised, 5 steps): 32 s on 16 vCPUs (AMD EPYC).", "PBEsol+U single point with band energies, 3 runs (28 atoms, 147 k-points, spin-polarised): from 26 s (bands at 11 k-points) to 80 s (bands at 150 k-points) on 16 vCPUs (AMD EPYC), summing to 2.4 min.", "PBEsol+U DFPT permittivity and Born charges with their ground state (28 atoms, 147 k-points, 256-point k-mesh for the field's response in a reduced basis, spin-polarised): 15 min on 32 vCPUs (AMD EPYC).", "phono3py and FourPhonon, phonon Boltzmann transport with three-phonon scattering and randomly sampled four-phonon processes, after a fit of force constants to given forces (14 atoms, 490 three-phonon q-points): 7.2 min on 16 vCPUs (AMD EPYC).", "Together these used 87 vCPU-hours."]}}